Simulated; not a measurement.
{"film": "amorphous InGaZnO₄ (cooled at 270 K/ps)", "defect": "one H in an oxygen vacancy", "method": "Plane-wave PAW DFT in VASP 6.6.1, with the potentials In_d, Ga_d_GW, Zn, O and H, at 450 eV, in a periodic amorphous cell of about 72 metal atoms, made self-consistent at the one k-point (¼, ¼, ¼). Each run begins with a rough one in PBEsol, which in a charged cell gives a BRMIX warning, as it starts from neutral atoms. Every run is a single point at a structure that r²SCAN relaxed in our DFT code, in a cell that a learned potential had quenched. A defect's structure is a minimum from a search about one site. It needn't be the lowest there, nor its charge the stable one. The cell has one defect for about 100 O, and a uniform background cancels any charge. Its O are matched to the perfect film's by the least movement, which also names any vacant site, and a distance from the defect is from the nearest of that site and its H. r²SCAN and LAK are meta-GGAs, and HSE06 is a screened hybrid. A shift is a core electron's binding energy, as XPS sees it, less its element's mean in the perfect cell. An initial-state shift has no hole, and is that of the depth of r²SCAN's 1s level, for the metals too. A shift with the hole comes from the cost in total energy of taking an electron from one atom's O 1s, In 3d, Ga 2p or Zn 2p shell and out of the cell, while the valence electrons relax, without spin, and the atoms and the other core electrons are held. That cost less the 1s level's depth is set against its mean over eight O, or two atoms of that metal, drawn at random from the perfect cell, and the difference is added to the initial-state shift. A defect's cell is aligned with the perfect one on the levels of the half of the atoms that lie furthest from the defect. The atoms described are any hydroxyl's O, the nearest metal to any H on metal and, where electrons are trapped, the nearby metal or pair of metals whose spheres gain most s electrons in r²SCAN. Beside an H, those must also match the metals that hold the electrons in our DFT code. If that leaves no O or no metal, the most changed one is added, which is that within 4 Å whose 1s level the defect moves most, up or down. In, Ga and Zn count as bonded to O within 2.65, 2.35 and 2.5 Å, and to H within 2.45, 2.2 and 2.25, and H to O within 1.3.", "film's_making": "The film is modelled by 8 cubic, periodic and stoichiometric cells of 168 atoms, with no surface and no hydrogen of their own. A learned potential cooled each from a melt, at 270 K/ps from 1,900 to 700 K, at no pressure. r²SCAN relaxed the cells to zero pressure, though a cube keeps a shear stress of about 1 GPa, and aged them: it put a vacancy (neutral, and +2) or a proton at each O, or a hydride beside each metal atom, relaxed, undid that and relaxed again, and kept any form that was over 0.04 eV lower with no O–O or metal–metal bond. A wider search can still find lower ones. A sputtered or ALD film isn't made so, and its structure may differ.", "known_errors": "An initial-state shift can have the wrong sign beside a defect: in our first 450 or so defects, r²SCAN's hole added 0.4 to 1.0 eV at a hydroxyl, and took 0.3 to 1.0 eV from a metal with trapped electrons, 0.2 ± 0.1 from a hydride's metal and 0.1 ± 0.2 from an O beside a vacancy. Beside a charged defect that was alone, with no free carriers, the shifts would be roughly 0.2 eV higher for each positive charge and lower for each negative one, which can be 100% of them, and that isn't added. The few drawn atoms leave the zero of the shifts with a hole unsure by about 0.04 eV, or 8% of a shift of 0.5 eV. In five defects' cells, a cutoff of 600 eV or four k-points moved r²SCAN's shifts by at most 0.01 eV, or 2% of their mean size. Between gases, such shifts were within about 5% of those of PySCF with all electrons, though each metal had only two or three gases. No larger cell was tried, and no second code has repeated a film.", "lab_check": "Against hydroxyls' measured O 1s shifts in eight crystalline hydroxides and oxyhydroxides, r²SCAN's were 14% (0.16 eV) off on average, mostly too small, which passes our bar of 25%. LAK's and HSE06's were 12% off. In amorphous InGaZnO₄, ZnGa₂O₄ and ZnAl₂O₄, seven separations of O 1s from a metal's line, less the same in that metal's own oxide, were 92% (0.23 eV) off in r²SCAN, which misses that bar, though the sources themselves scatter by 0.1 to 0.3 eV. The shifts of metal–metal bonds in GaSe and InSe had the right sign and were 33% too small, but are too few for a test. No shift at a vacancy or a hydride was checked.", "series": "XPS shifts: single H atoms in oxygen vacancies in amorphous InGaZnO₄ (cooled at 270 K/ps)", "cell": {"name": "cell 2, site 153", "atoms_with_no_defect": "In24 Ga24 Zn24 O96", "side_Å": 13.05, "film's_density_g/cm³": 5.75}, "charge": "−1", "hydrogen_is": "H on metal", "metals_about_the_vacant_site_in_the_perfect_film": "InGaZn2", "atoms_within_4_Å_of_the_defect_or_described_below,_by_their_numbers_in_this_cell,_xyz_in_Å": "the vacant site: -0.83 0.69 0.09; H 167: 0.00 0.00 0.00; Ga 37: 0.72 1.40 -0.67; Zn 65: -1.06 -1.28 -0.56; In 5: -1.69 2.72 0.86; Ga 27: -3.09 1.10 -0.62; O 123: 0.36 2.93 0.21; Zn 54: -1.10 -0.17 2.47; O 103: 0.75 -0.33 2.46; O 116: 0.06 1.39 -2.35; O 139: -2.83 -0.62 -1.29; O 161: -0.26 -1.65 -2.29; O 72: 2.54 1.22 -0.52; O 129: -2.89 0.07 2.03; O 162: -0.84 1.88 2.90; Ga 24: 1.82 -1.69 1.91; Zn 55: 0.70 -0.21 -3.22; O 73: -1.93 -2.75 0.44; O 153: 0.87 -3.08 1.13; Zn 48: 3.15 -0.66 -1.15; O 78: 3.02 -1.53 0.55; O 140: -3.20 2.17 -2.28; O 111: 2.76 0.12 -2.88", "about_this_form": ["A wider search in r²SCAN has since found a lower form at this site and charge.", "Its H is bonded as at charge +1, and metals nearby trap the two further electrons. Except in Ga-rich films with no In, such forms nearly always lie over their site's form at +1 in HSE06, even with the Fermi level at the conduction edge."], "atoms": [{"line": "O 1s of atom 73", "is": "the most changed O within 4 Å", "neighbours_(and_how_many_O_each_metal_has)": "Zn at 1.96 Å (4 O), Zn at 1.97 Å (3 O), Ga at 2.11 Å (5 O), In at 2.19 Å (6 O)", "from_the_defect_Å": 3.38, "in_the_perfect_film": "Zn at 1.94 Å (5 O), Zn at 1.99 Å (4 O), In at 2.11 Å (6 O), In at 2.59 Å (6 O)", "moved_from_there_Å": 0.57, "initial-state_shift_in_r²SCAN_eV": 0.24, "of_which_the_change_from_the_perfect_film_eV": 0.51, "shift_with_the_hole_eV": {"r²SCAN": 0.03, "LAK": 0.01, "HSE06": 0.01}}, {"line": "Ga 2p of atom 37", "is": "the nearest metal to an H on metal", "neighbours": "O at 1.80, 1.81 and 1.84 Å; H at 1.70 Å; nearest metal Zn at 3.02 Å", "from_the_defect_Å": 1.7, "in_the_perfect_film": "O at 1.80, 1.82, 1.85 and 1.88 Å; nearest metal In at 2.97 Å", "moved_from_there_Å": 0.2, "initial-state_shift_in_r²SCAN_eV": 0.15, "of_which_the_change_from_the_perfect_film_eV": 0.49, "shift_with_the_hole_eV": {"r²SCAN": -0.16, "LAK": -0.18, "HSE06": -0.19}}, {"line": "In 3d of atom 5", "is": "a metal with a share of the trapped electrons", "neighbours": "O at 2.15, 2.16, 2.27, 2.34 and 2.37 Å; nearest metal Ga at 2.60 Å", "from_the_defect_Å": 2.34, "in_the_perfect_film": "O at 2.07, 2.12, 2.16, 2.24, 2.29 and 2.32 Å; nearest metal Ga at 2.97 Å", "moved_from_there_Å": 0.16, "s_electrons_gained_in_r²SCAN": 0.11, "initial-state_shift_in_r²SCAN_eV": -0.29, "of_which_the_change_from_the_perfect_film_eV": -0.23, "shift_with_the_hole_eV": {"r²SCAN": -0.72, "LAK": -0.72, "HSE06": -0.83}}, {"line": "Ga 2p of atom 27", "is": "a metal with a share of the trapped electrons", "neighbours": "O at 1.86, 1.93 and 1.97 Å; nearest metal In at 2.60 Å", "from_the_defect_Å": 2.41, "in_the_perfect_film": "O at 1.80, 1.83, 1.86 and 1.89 Å; nearest metal In at 3.05 Å", "moved_from_there_Å": 1.27, "s_electrons_gained_in_r²SCAN": 0.11, "initial-state_shift_in_r²SCAN_eV": -0.12, "of_which_the_change_from_the_perfect_film_eV": 0.01, "shift_with_the_hole_eV": {"r²SCAN": -0.74, "LAK": -0.76, "HSE06": -0.82}}], "other_atoms_within_4_Å": {"columns": "the atom (and its neighbours), its distance from the defect in Å, its initial-state shift in r²SCAN, and the change in that from the perfect film, in eV", "rows": ["Zn 65 (3 O and 1 H, was 4 O) 1.76 0.66 0.76", "O 123 (InGa2) 2.55 -0.05 0.15", "Zn 54 (4 O) 2.55 0.44 0.57", "O 103 (InGaZn) 2.59 -0.23 0.09", "O 116 (InGaZn) 2.69 -0.36 0.21", "O 139 (InGaZn2) 2.76 -0.09 0.03", "O 161 (Zn4) 2.83 -0.11 0.17", "O 72 (InGaZn2) 2.87 0.32 0.01", "O 129 (InZn2) 2.90 -0.25 0.29", "O 162 (In3Zn) 3.06 -0.38 0.00", "Ga 24 (4 O) 3.13 -0.16 0.07", "Zn 55 (5 O) 3.30 -0.17 0.15", "O 153 (InGa2) 3.40 -0.20 -0.13", "Zn 48 (4 O) 3.42 0.36 0.05", "O 78 (InGaZn) 3.43 -0.23 0.02", "O 140 (InGa2Zn, was InGa2) 3.67 0.25 0.26", "O 111 (GaZn3) 3.99 0.01 0.11"]}, "initial-state_shifts_in_r²SCAN_of_the_cell's_95_O": {"mean_change_from_the_perfect_film_of_the_13_within_4_Å_eV": 0.13, "greatest_eV": {"here": 0.93, "at_the_same_sites_in_the_perfect_film": 0.89}, "number_over_+0.8_eV": {"here": 2, "at_the_same_sites_in_the_perfect_film": 3}}, "rough_addition_to_the_shifts_beside_the_defect_if_it_were_alone,_with_no_background_or_free_carriers,_as_a_point_charge_in_the_film's_calculated_static_permittivity_eV": -0.21, "mean_seconds_for_one_hole_on_16_vCPUs,_with_the_last_two_starting_from_r²SCAN's_orbitals": {"the start in PBEsol": 226, "r²SCAN": 415, "LAK": 488, "HSE06": 2552}, "run_times": ["r²SCAN ground state, with core levels and field gradients, in VASP, 2 runs (168 atoms): 678 to 799 s each on 16 vCPUs (AMD EPYC, Intel Xeon).", "single points with a core hole in r²SCAN, then LAK, then HSE06, in VASP, 4 runs (168 atoms): 2,782 to 4,761 s each on 16 vCPUs (AMD EPYC, Intel Xeon).", "LAK ground state, with core levels and field gradients, in VASP (168 atoms): 955 s on 16 vCPUs (AMD EPYC).", "HSE06 ground state, with core levels and field gradients, in VASP (168 atoms): 3,064 s on 16 vCPUs (Intel Xeon)."]}